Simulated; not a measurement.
{"film": "amorphous InGaZnO₄ (cooled at 3 K/ps)", "defect": "one added H", "method": "Plane-wave PAW DFT in VASP 6.6.1, with the potentials In_d, Ga_d_GW, Zn, O and H, at 450 eV, in a periodic amorphous cell of about 72 metal atoms, made self-consistent at the one k-point (¼, ¼, ¼). Each run begins with a rough one in PBEsol, which in a charged cell gives a BRMIX warning, as it starts from neutral atoms. Every run is a single point at a structure that r²SCAN relaxed in our DFT code, in a cell that a learned potential had quenched. A defect's structure is a minimum from a search about one site. It needn't be the lowest there, nor its charge the stable one. The cell has one defect for about 100 O, and a uniform background cancels any charge. Its O are matched to the perfect film's by the least movement, which also names any vacant site, and a distance from the defect is from the nearest of that site and its H. r²SCAN and LAK are meta-GGAs, and HSE06 is a screened hybrid. A quadrupole coupling, as NMR sees it, is C_Q = eQV_zz/h, where V_zz is the largest principal value in size of the electric field gradient at the nucleus, with the atoms at rest and no spin. η is that tensor's asymmetry, from 0 to 1, and near 1 the sign of C_Q means little. Q is 2.85783 for ²H, −25.58 for ¹⁷O, 772 for ¹¹⁵In, 107 for ⁷¹Ga and 122 for ⁶⁷Zn, in mb (Pyykkö, Mol. Phys. 116, 1328, 2018), the last good to 8%. The cores are frozen, so their polarisation is left out. The atoms described are any H, any hydroxyl's O, the nearest metal to any H on metal and, where electrons are trapped, the nearby metal or pair of metals whose spheres gain most s electrons in r²SCAN. Beside an H, those must also match the metals that hold the electrons in our DFT code. If that leaves no O or no metal, the most changed one is added, which is that within 4 Å whose 1s level the defect moves most, up or down. In, Ga and Zn count as bonded to O within 2.65, 2.35 and 2.5 Å, and to H within 2.45, 2.2 and 2.25, and H to O within 1.3.", "film's_making": "The film is modelled by 8 cubic, periodic and stoichiometric cells of 168 atoms, with no surface and no hydrogen of their own. A learned potential cooled each from a melt, at 3 K/ps from 1,900 to 700 K, at no pressure. r²SCAN relaxed the cells to zero pressure, though a cube keeps a shear stress of about 1 GPa, and aged them: it put a vacancy (neutral, and +2) or a proton at each O, or a hydride beside each metal atom, relaxed, undid that and relaxed again, and kept any form that was over 0.04 eV lower with no O–O or metal–metal bond. A wider search can still find lower ones. A sputtered or ALD film isn't made so, and its structure may differ.", "known_errors": "Against PySCF's r²SCAN with all electrons in 11 small molecules, the gradients at In, Ga and Zn were on average 10 to 12% too small with the usual potentials, and 2 to 4% with semicore ones, which free the next s and p shells. With either they were about 4% too small at O, and 3% too large at H. In four cells of amorphous InGaZnO₄, semicore potentials raised In's by 10%, Ga's by 9% and Zn's by 4%. No value here is corrected for that. In five defects' cells with the usual potentials, a cutoff of 600 eV or four k-points moved an element's in r²SCAN by under 1% on average. No larger cell was tried, and no second code has repeated a film.", "lab_check": "Against seven measured couplings of Zn, Ga and O in crystalline oxides and hydroxides, r²SCAN's median miss was 20%, which misses our bar of 15%, LAK's 20% and HSE06's 18%. r²SCAN's were 20 to 26% too small at three Ga, 43% at the one Zn, and up to 17% too large at three O. With semicore potentials, which we tried afterwards, its median miss was 18%. We found none at In or H, or in a film.", "series": "Quadrupole couplings: added H atoms in amorphous InGaZnO₄ (cooled at 3 K/ps)", "cell": {"name": "cell 1, site 114", "atoms_with_no_defect": "In24 Ga24 Zn24 O96", "side_Å": 12.86, "film's_density_g/cm³": 5.88}, "charge": "−1", "hydrogen_is": "H on metal", "atoms_within_4_Å_of_the_defect_or_described_below,_by_their_numbers_in_this_cell,_xyz_in_Å": "H 168: 0.00 0.00 0.00; Zn 65: -0.35 0.60 1.47; In 15: -0.89 -1.23 -1.03; O 79: -1.71 1.90 -0.58; O 128: 1.43 1.29 1.79; O 109: 2.18 -1.47 -0.12; O 154: 0.44 -0.84 -2.57; O 114: -2.04 -1.99 0.45; O 101: -0.15 -1.07 2.76; O 82: -2.03 1.24 2.13; O 83: 3.08 1.02 -0.41; O 142: -2.31 -0.31 -2.35; In 8: 2.50 -0.68 -2.13; In 4: 3.07 -0.26 1.34; Zn 55: 2.20 2.54 0.47; Ga 44: -1.50 -2.15 2.18; Ga 25: -0.94 3.00 -1.83; O 110: 0.25 -3.60 0.73; Ga 32: -3.27 1.18 -1.30; Ga 33: 1.88 -3.27 -0.09", "about_this_form": ["This form came from a search for H on metal, which usually isn't the lowest at this charge: in r²SCAN a hydroxyl beside a metal–metal bond is often lower.", "The film doesn't go back once this defect is undone, so its changes include a lasting rearrangement."], "nuclei": [{"nucleus": "²H of atom 168", "is": "an H on metal", "neighbours_(and_how_many_O_each_metal_has)": "Zn at 1.63 Å (3 O), In at 1.83 Å (4 O); nearest O at 2.63 and 2.63 Å", "C_Q_MHz": {"r²SCAN": 0.078, "LAK": 0.081, "HSE06": 0.08}, "η": {"r²SCAN": 0.31, "LAK": 0.3, "HSE06": 0.31}}, {"nucleus": "¹⁷O of atom 114", "is": "the most changed O within 4 Å", "neighbours_(and_how_many_O_each_metal_has)": "Ga at 1.82 Å (4 O), In at 2.02 Å (4 O), Zn at 2.02 Å (5 O)", "from_the_defect_Å": 2.89, "in_the_perfect_film": "Ga at 1.91 Å (5 O), Zn at 1.99 Å (4 O), In at 2.07 Å (5 O), Zn at 2.33 Å (5 O)", "moved_from_there_Å": 1.17, "in_the_perfect_film_in_r²SCAN": {"C_Q_MHz": 3.67, "η": 0.68}, "C_Q_MHz": {"r²SCAN": -4.2, "LAK": -3.95, "HSE06": -4.39}, "η": {"r²SCAN": 0.97, "LAK": 0.92, "HSE06": 0.97}}, {"nucleus": "⁶⁷Zn of atom 65", "is": "the nearest metal to an H on metal", "neighbours": "O at 1.92, 1.93 and 2.12 Å; H at 1.63 Å; nearest metal Ga at 3.03 Å", "from_the_defect_Å": 1.63, "in_the_perfect_film": "O at 1.92, 1.93, 1.99 and 2.39 Å; nearest metal Ga at 3.04 Å", "moved_from_there_Å": 0.25, "in_the_perfect_film_in_r²SCAN": {"C_Q_MHz": 36.7, "η": 0.47}, "C_Q_MHz": {"r²SCAN": 23.7, "LAK": 24.3, "HSE06": 24.6}, "η": {"r²SCAN": 0.85, "LAK": 0.83, "HSE06": 0.85}}], "other_atoms_within_4_Å": {"columns": "the atom (and its neighbours), its distance from the defect in Å, C_Q in MHz in the perfect film in r²SCAN, the same here in r²SCAN, LAK and HSE06, and η here in r²SCAN", "rows": ["In 15 (4 O and 1 H, was 5 O) 1.83 -145 359 357 376 0.83", "O 79 (InGa2, was InGa2Zn) 2.63 3.20 4.28 4.11 4.36 0.77", "O 128 (InZn3) 2.63 -2.36 1.43 1.35 1.49 0.20", "O 109 (In2Ga) 2.63 3.61 4.76 4.45 4.98 0.20", "O 154 (In3Ga, was In3) 2.74 4.78 2.29 2.22 2.41 0.35", "O 101 (Ga2Zn) 2.96 4.76 -3.50 -3.37 -3.65 0.36", "O 82 (In2Zn) 3.19 5.02 5.13 4.71 5.42 0.39", "O 83 (In3Zn) 3.27 1.62 2.16 1.90 2.32 0.32", "O 142 (In2GaZn) 3.31 1.27 -1.14 -0.98 -1.23 0.51", "In 8 (6 O, was 5 O) 3.35 -275 284 281 295 0.48", "In 4 (6 O) 3.36 238 -209 -207 -221 0.92", "Zn 55 (4 O) 3.39 -15.7 18.9 19.3 19.5 0.94", "Ga 44 (4 O, was 5 O) 3.41 -13.1 19.2 19.5 19.8 0.35", "Ga 25 (4 O) 3.63 18.3 22.7 22.6 23.4 0.33", "O 110 (InGaZn, was InGa2Zn) 3.69 -2.49 -2.97 -2.77 -3.16 0.89", "Ga 32 (5 O) 3.71 -8.8 -16.7 -16.7 -17.4 0.73", "Ga 33 (4 O) 3.78 19.6 8.4 8.3 8.6 0.50"]}, "run_times": ["r²SCAN ground state, with core levels and field gradients, in VASP, 2 runs (168 to 169 atoms): 471 to 881 s each on 16 vCPUs (Intel Xeon).", "LAK ground state, with core levels and field gradients, in VASP (169 atoms): 959 s on 16 vCPUs (AMD EPYC).", "HSE06 ground state, with core levels and field gradients, in VASP (169 atoms): 2,832 s on 16 vCPUs (Intel Xeon)."]}